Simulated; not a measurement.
{"film": "amorphous Ga–Zn oxide (Ga:Zn = 5:1)", "defect": "one H in an oxygen vacancy", "method": "Plane-wave PAW DFT in VASP 6.6.1, with the potentials In_d, Ga_d_GW, Zn, O and H, at 450 eV, in a periodic amorphous cell of about 72 metal atoms, made self-consistent at the one k-point (¼, ¼, ¼). Each run begins with a rough one in PBEsol, which in a charged cell gives a BRMIX warning, as it starts from neutral atoms. Every run is a single point at a structure that r²SCAN relaxed in our DFT code, in a cell that a learned potential had quenched. A defect's structure is a minimum from a search about one site. It needn't be the lowest there, nor its charge the stable one. The cell has one defect for about 100 O, and a uniform background cancels any charge. Its O are matched to the perfect film's by the least movement, which also names any vacant site, and a distance from the defect is from the nearest of that site and its H. r²SCAN and LAK are meta-GGAs, and HSE06 is a screened hybrid. A shift is a core electron's binding energy, as XPS sees it, less its element's mean in the perfect cell. An initial-state shift has no hole, and is that of the depth of r²SCAN's 1s level, for the metals too. A shift with the hole comes from the cost in total energy of taking an electron from one atom's O 1s, In 3d, Ga 2p or Zn 2p shell and out of the cell, while the valence electrons relax, without spin, and the atoms and the other core electrons are held. That cost less the 1s level's depth is set against its mean over eight O, or two atoms of that metal, drawn at random from the perfect cell, and the difference is added to the initial-state shift. A defect's cell is aligned with the perfect one on the levels of the half of the atoms that lie furthest from the defect. The atoms described are any hydroxyl's O, the nearest metal to any H on metal and, where electrons are trapped, the nearby metal or pair of metals whose spheres gain most s electrons in r²SCAN. Beside an H, those must also match the metals that hold the electrons in our DFT code. If that leaves no O or no metal, the most changed one is added, which is that within 4 Å whose 1s level the defect moves most, up or down. In, Ga and Zn count as bonded to O within 2.65, 2.35 and 2.5 Å, and to H within 2.45, 2.2 and 2.25, and H to O within 1.3.", "film's_making": "The film is modelled by 8 cubic, periodic and stoichiometric cells of 174 atoms, with no surface and no hydrogen of their own. A learned potential cooled each from a melt, at 10 K/ps from 1,900 to 700 K, at no pressure. r²SCAN relaxed the cells to zero pressure, though a cube keeps a shear stress of about 1 GPa, and aged them: it put a vacancy (neutral, and +2) or a proton at each O, or a hydride beside each metal atom, relaxed, undid that and relaxed again, and kept any form that was over 0.04 eV lower with no O–O or metal–metal bond. A wider search can still find lower ones. A sputtered or ALD film isn't made so, and its structure may differ.", "known_errors": "An initial-state shift can have the wrong sign beside a defect: in our first 450 or so defects, r²SCAN's hole added 0.4 to 1.0 eV at a hydroxyl, and took 0.3 to 1.0 eV from a metal with trapped electrons, 0.2 ± 0.1 from a hydride's metal and 0.1 ± 0.2 from an O beside a vacancy. Beside a charged defect that was alone, with no free carriers, the shifts would be roughly 0.2 eV higher for each positive charge and lower for each negative one, which can be 100% of them, and that isn't added. The few drawn atoms leave the zero of the shifts with a hole unsure by about 0.04 eV, or 8% of a shift of 0.5 eV. In five defects' cells, a cutoff of 600 eV or four k-points moved r²SCAN's shifts by at most 0.01 eV, or 2% of their mean size. Between gases, such shifts were within about 5% of those of PySCF with all electrons, though each metal had only two or three gases. No larger cell was tried, and no second code has repeated a film.", "lab_check": "Against hydroxyls' measured O 1s shifts in eight crystalline hydroxides and oxyhydroxides, r²SCAN's were 14% (0.16 eV) off on average, mostly too small, which passes our bar of 25%. LAK's and HSE06's were 12% off. In amorphous InGaZnO₄, ZnGa₂O₄ and ZnAl₂O₄, seven separations of O 1s from a metal's line, less the same in that metal's own oxide, were 92% (0.23 eV) off in r²SCAN, which misses that bar, though the sources themselves scatter by 0.1 to 0.3 eV. The shifts of metal–metal bonds in GaSe and InSe had the right sign and were 33% too small, but are too few for a test. No shift at a vacancy or a hydride was checked.", "series": "XPS shifts: single H atoms in oxygen vacancies in amorphous Ga–Zn oxide (Ga:Zn = 5:1)", "cell": {"name": "cell 1, site 154", "atoms_with_no_defect": "Ga60 Zn12 O102", "side_Å": 12.77, "film's_density_g/cm³": 5.2}, "charge": "+1", "hydrogen_is": "H on metal", "metals_about_the_vacant_site_in_the_perfect_film": "Ga2Zn", "atoms_within_4_Å_of_the_defect_or_described_below,_by_their_numbers_in_this_cell,_xyz_in_Å": "the vacant site: 0.18 0.32 -0.12; H 173: 0.00 0.00 0.00; Ga 50: -0.45 -0.19 1.56; Ga 53: 0.41 -1.17 -1.49; O 105: -1.40 -0.88 -2.01; O 130: 2.01 -0.46 -2.05; O 169: 0.43 -2.72 -0.43; O 125: -1.89 -1.91 0.73; O 74: 0.09 1.34 2.51; O 123: 0.44 -1.65 2.25; O 137: -2.81 0.66 0.01; Ga 31: -2.67 -1.05 -0.69; O 117: -1.48 3.06 0.63; Ga 19: -2.38 2.31 -0.75; O 72: -2.06 -0.16 2.63; Ga 1: 1.60 -2.72 1.26; O 163: 2.92 -1.74 0.35; O 75: 2.61 0.61 2.27; Zn 70: 0.03 3.21 1.77; O 152: 2.81 2.84 -0.23; O 96: -1.68 2.50 -2.53; Ga 59: 3.03 2.25 1.54; Ga 32: -1.16 -3.69 0.11; O 109: 1.02 2.31 -3.33; Ga 11: 3.70 -1.12 -1.21; O 139: 0.69 -2.40 -3.07", "atoms": [{"line": "O 1s of atom 152", "is": "the most changed O within 4 Å", "neighbours_(and_how_many_O_each_metal_has)": "Ga at 1.88 Å (5 O), Ga at 1.89 Å (4 O), Ga at 1.90 Å (4 O)", "from_the_defect_Å": 3.65, "in_the_perfect_film": "Ga at 1.96 Å (4 O), Ga at 1.97 Å (5 O), Ga at 1.98 Å (4 O), Zn at 2.15 Å (4 O)", "moved_from_there_Å": 0.24, "initial-state_shift_in_r²SCAN_eV": 0.19, "of_which_the_change_from_the_perfect_film_eV": -0.75, "shift_with_the_hole_eV": {"r²SCAN": 0.26, "LAK": 0.26, "HSE06": 0.27}}, {"line": "Ga 2p of atom 50", "is": "the nearest metal to an H on metal", "neighbours": "O at 1.85, 1.88 and 1.93 Å; H at 1.64 Å; nearest metal Ga at 3.06 Å", "from_the_defect_Å": 1.64, "in_the_perfect_film": "O at 1.85, 1.86, 1.88 and 1.97 Å; nearest metal Ga at 2.98 Å", "moved_from_there_Å": 0.1, "initial-state_shift_in_r²SCAN_eV": 0.28, "of_which_the_change_from_the_perfect_film_eV": 0.31, "shift_with_the_hole_eV": {"r²SCAN": 0.05, "LAK": 0.07, "HSE06": 0.05}}], "other_atoms_within_4_Å": {"columns": "the atom (and its neighbours), its distance from the defect in Å, its initial-state shift in r²SCAN, and the change in that from the perfect film, in eV", "rows": ["Ga 53 (4 O and 1 H, was 5 O) 1.94 0.63 0.50", "O 105 (Ga3) 2.60 0.94 0.37", "O 130 (Ga3) 2.78 -0.18 0.13", "O 169 (Ga4) 2.78 0.33 0.07", "O 125 (Ga3) 2.78 0.33 0.13", "O 74 (Ga2Zn, was Ga3) 2.82 -0.28 0.06", "O 123 (Ga2Zn) 2.83 -0.31 0.14", "O 137 (Ga3) 2.89 0.72 0.25", "Ga 31 (4 O) 2.95 0.34 0.21", "O 117 (GaZn2) 3.29 -0.53 -0.02", "Ga 19 (4 O) 3.30 0.13 0.05", "O 72 (Ga3, was Ga4) 3.34 0.52 0.31", "Ga 1 (5 O) 3.40 0.04 0.04", "O 163 (Ga3) 3.42 -0.17 -0.05", "O 75 (Ga3) 3.42 0.04 -0.29", "Zn 70 (4 O) 3.46 0.42 -0.14", "O 96 (Ga3) 3.75 0.18 -0.25", "Ga 59 (4 O) 3.83 0.18 0.02", "Ga 32 (5 O) 3.87 -0.18 0.15", "O 109 (Ga3, was Ga2Zn) 3.87 -0.36 -0.38", "Ga 11 (5 O) 3.96 0.07 -0.06", "O 139 (Ga4) 3.96 0.46 0.14"]}, "initial-state_shifts_in_r²SCAN_of_the_cell's_101_O": {"mean_change_from_the_perfect_film_of_the_15_within_4_Å_eV": -0.01, "greatest_eV": {"here": 0.94, "at_the_same_sites_in_the_perfect_film": 0.94}, "number_over_+0.8_eV": {"here": 2, "at_the_same_sites_in_the_perfect_film": 3}}, "rough_addition_to_the_shifts_beside_the_defect_if_it_were_alone,_with_no_background_or_free_carriers,_as_a_point_charge_in_the_film's_calculated_static_permittivity_eV": 0.24, "mean_seconds_for_one_hole_on_16_vCPUs,_with_the_last_two_starting_from_r²SCAN's_orbitals": {"the start in PBEsol": 290, "r²SCAN": 288, "LAK": 344, "HSE06": 3618}, "run_times": ["r²SCAN ground state, with core levels and field gradients, in VASP, 2 runs (174 atoms): 357 to 551 s each on 16 vCPUs (AMD EPYC, Intel Xeon).", "single points with a core hole in r²SCAN, then LAK, then HSE06, in VASP, 2 runs (174 atoms): 4,234 to 4,850 s each on 16 vCPUs (AMD EPYC).", "LAK ground state, with core levels and field gradients, in VASP (174 atoms): 802 s on 16 vCPUs (AMD EPYC).", "HSE06 ground state, with core levels and field gradients, in VASP (174 atoms): 2,422 s on 16 vCPUs (AMD EPYC)."]}